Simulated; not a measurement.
{"formula": "Ba2MgSnSe5", "space_group": "Cmc2_1", "property": "orbital make-up of the electronic states", "method": {"name": "r²SCAN+rVV10, with Löwdin's projections of the states", "program": "our DFT code", "known_error": "In our tests on 61 crystals, our DFT code and VASP agreed within 0.05 eV on a centre and 1 point on a share nine times in ten, but another choice of orbitals often changes a share by 10 to 60% of itself, and typically moves a centre by 0.1 eV, or by 0.3 for an early metal's d and 0.7 for a metal's p."}, "notes": ["Our DFT code projects the states on free atoms' orbitals, made orthogonal by Löwdin's method, and our own script averages over energy, so counts and shares are approximate.", "A shell's centre is the mean energy of the middle 80% of its filled states, over all its element's atoms, and its marks are the means around their 10% and 90% points. Its count includes its share of the bonds, so a formally empty shell has one too.", "Energies are from the valence-band top, and states are counted down to −17 eV. A shell may have gaps between its marks, so its centre is a mean and needn't be a level. Weight in a distant band can pull a mark far out, and the centre too.", "The shares of the highest filled and the lowest empty state are means over any states that are degenerate with them. Those within 0.3 eV can differ, since a flatter band nearby can outweigh that state.", "The rest of the states lies in shells that aren't named, such as most elements' outer s, or in no orbital, as between the atoms. Most metals' empty p shells aren't projected on, so their neighbours' counts and shares take in part of that weight.", "The empty d shell of Ba is projected on for the shares, and not for the counts.", "The d shell of Ba is wide enough to take in part of the neighbours' states, so its weight in the filled states can be too high.", "These states are calculated without spin–orbit coupling, which would split Ba 5p, Se 4p and Sn 5p."], "caution": "The crystal's structure or ground state is in some doubt; see the notes after the results.", "values": {"filled_shells": {"Ba 5p": {"electrons_per_atom": 6.0, "centre_eV": -12.2, "lower_mark_eV": -12.9, "upper_mark_eV": -11.2}, "Sn 5s": {"electrons_per_atom": 1.3, "centre_eV": -8.22, "lower_mark_eV": -13.7, "upper_mark_eV": -6.1}, "Sn 5p": {"electrons_per_atom": 2.1, "centre_eV": null, "lower_mark_eV": null, "upper_mark_eV": -2.5}, "Se 4p": {"electrons_per_atom": 5.0, "centre_eV": -1.75, "lower_mark_eV": -4.1, "upper_mark_eV": -0.5}}, "shares_within_0.3_eV_of_the_valence_band_top_percent": {"Se 4p": 90, "Ba 5d": 6, "the rest": 3}, "shares_within_0.3_eV_of_the_conduction_band_bottom_percent": {"Se 4p": 46, "Sn 5s": 26, "Sn 5p": 12, "Ba 5d": 4, "the rest": 11}, "shares_of_the_highest_filled_state_percent": {"Se 4p": 92, "Ba 5d": 5, "the rest": 2}, "shares_of_the_lowest_empty_state_percent": {"Se 4p": 42, "Sn 5s": 27, "Sn 5p": 12, "Ba 5d": 5, "the rest": 14}}, "structure": {"cell": {"a": 4.16, "b": 19.558, "c": 12.934}, "sites": [["Ba", "4a", 0, 0.13, 0], ["Ba", "4a", 0, 0.1279, 0.3715], ["Mg", "4a", 0, 0.225, 0.721], ["Sn", "4a", 0, 0.4369, 0.1313], ["Se", "4a", 0, 0.0371, 0.7471], ["Se", "4a", 0, 0.2938, 0.3481], ["Se", "4a", 0, 0.3143, 0.07], ["Se", "4a", 0, 0.3538, 0.688], ["Se", "4a", 0, 0.498, 0.9611]], "relaxed_in": "r²SCAN+rVV10", "starting_structure": "a calculated one from the Alexandria database"}, "ground_state": {"method": "r²SCAN+rVV10", "program": "our DFT code", "energy_above_hull_meV_per_atom": 49, "magnetic_order": "none"}, "notes_on_the_results": {"notes": ["Part of Sn 5p lies far down, among the s bands, which pull its lower mark down to −13.0 eV, and can pull its centre too, which comes out at −5.36 eV, so neither is given as a value.", "The highest energy at which Ba 5p holds most of the states is −11.63 eV, and the next band begins 0.55 eV above that.", "The remaining notes are on the crystal's structure and ground state.", "In r²SCAN+rVV10, a gap as narrow as this crystal's is often half the real one, or less."]}, "run_times": {"this_property": ["Our DFT code, r²SCAN+rVV10 single point with density of states, 2 runs (18 atoms, 147 k-points, 980-point k-mesh for the density of states): 3.0 min each on 16 vCPUs (AMD EPYC).", "Of these, the runs added for the analysis of the shells (methods run: r²SCAN+rVV10) used 48 vCPU-minutes.", "Of these, the runs added for the analysis of the band edges (methods run: r²SCAN+rVV10) used 48 vCPU-minutes.", "A calculation may also rest on runs that weren't added for it."]}}